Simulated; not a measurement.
{"molecule": "BH3", "what": "How borane ionises, takes up an electron and breaks into ions, in the gas", "formula": "H3B", "about": "Each species is calculated as one molecule in vacuum, in its lowest form found. Molecules are chosen to fill series, and some have never been made.", "series": ["The ions of MH3, in the gas", "The ions of BH2X, in the gas", "The ions of BX3, in the gas", "The ions of BHₙ, in the gas", "The ions of BH₃₋ₙMeₙ, in the gas", "The ions of BH₃₋ₙEtₙ, in the gas", "The ions of BH₃₋ₙ(iPr)ₙ, in the gas", "The ions of BH₃₋ₙ(tBu)ₙ, in the gas", "The ions of BH₃₋ₙ(CF3)ₙ, in the gas", "The ions of BH₃₋ₙ(vinyl)ₙ, in the gas", "The ions of BH₃₋ₙ(SiH3)ₙ, in the gas", "The ions of BH₃₋ₙFₙ, in the gas", "The ions of BH₃₋ₙClₙ, in the gas", "The ions of BH₃₋ₙBrₙ, in the gas", "The ions of BH₃₋ₙIₙ, in the gas", "The ions of BH₃₋ₙ(NCO)ₙ, in the gas", "The ions of BH₃₋ₙ(NH2)ₙ, in the gas", "The ions of BH₃₋ₙ(NHMe)ₙ, in the gas", "The ions of BH₃₋ₙ(NMe2)ₙ, in the gas", "The ions of BH₃₋ₙ(OH)ₙ, in the gas", "The ions of BH₃₋ₙ(OMe)ₙ, in the gas", "The ions of BH₃₋ₙ(OEt)ₙ, in the gas", "The ions of BH₃₋ₙ(OiPr)ₙ, in the gas", "The ions of BH₃₋ₙ(SH)ₙ, in the gas", "The ions of BH₃₋ₙ(SMe)ₙ, in the gas", "Ions by the loss of H from MH3, in the gas", "Ions by the loss of H from BH2X, in the gas", "Ions by the loss of X from BH2X, in the gas", "Ions by the loss of X from BX3, in the gas", "Ions by the loss of H from BHₙ, in the gas", "Ions by the loss of H from BH₃₋ₙMeₙ, in the gas", "Ions by the loss of H from BH₃₋ₙEtₙ, in the gas", "Ions by the loss of H from BH₃₋ₙ(iPr)ₙ, in the gas", "Ions by the loss of H from BH₃₋ₙ(tBu)ₙ, in the gas", "Ions by the loss of H from BH₃₋ₙFₙ, in the gas", "Ions by the loss of H from BH₃₋ₙClₙ, in the gas", "Ions by the loss of H from BH₃₋ₙBrₙ, in the gas", "Ions by the loss of H from BH₃₋ₙIₙ, in the gas", "Ions by the loss of H from BH₃₋ₙ(NH2)ₙ, in the gas", "Ions by the loss of H from BH₃₋ₙ(NHMe)ₙ, in the gas", "Ions by the loss of H from BH₃₋ₙ(NMe2)ₙ, in the gas", "Ions by the loss of H from BH₃₋ₙ(OH)ₙ, in the gas", "Ions by the loss of H from BH₃₋ₙ(OMe)ₙ, in the gas"], "method": {"program": "PySCF 2.15.1, with density fitting. Our own code converges most of its orbitals, by direct minimisation, moves the atoms, and does some of its sums in a faster order.", "structures": "Relaxed in ωB97X-D3(BJ) and def2-TZVP (def2-SVP on C and H past 12 atoms), with core potentials beyond Kr, and with diffuse s and p functions for an anion. Differences of its forces gave the harmonic vibrations. Hirshfeld's charges and spins rest on spherical, spin-restricted Hartree–Fock atoms in their ground configurations, with fractional fillings.", "search": "A neutral's shapes, conformers and spins were searched with the learned potential OrbMol-v2, and then with DFT. Each ion was relaxed in its likely spins, first in def2-SVP, from the neutral's structure, from forms that the potential proposed and, with up to 8 atoms, from stretched and bent ones. It's the lowest form that any start reached, even if its bonds changed. Other isomers weren't searched for, and may lie lower.", "energies": "Differences of single points on those structures, with all electrons and scalar relativity (X2C), in x2c-TZVPPall with diffuse s, p and d functions (on H, x2c-TZVPall with a diffuse s). Each electronic state is the lowest found in ωB97X-D3(BJ), and the other methods start from it. Open shells are unrestricted, and so is a singlet where that was found to lower it. The main method is ωB97M-V, whose VV10 term is added after convergence, and B2GP-PLYP is a double hybrid. Each species has the spin that is lowest in ωB97M-V, unless all three other functionals put another lower. PBE0, and r²SCAN more so, tend to spread a hole or an extra electron too widely, which makes such ions too stable. An anion counts only if it holds its electron, in ωB97M-V and at its own structure, since the energy of one that doesn't depends on the basis.", "CCSD(T)": "On BHandHLYP's determinant of the same state, in x2c-QZVPPall with diffuse s to f functions (on H, x2c-TZVPPall with diffuse s and p). The empty orbitals are cut to the natural ones with fillings over about 10⁻⁴, and MP2 adds the rest. The valence is correlated, with the outer core of groups 1 to 12 and the filled d shell of groups 13 and 14. It isn't extrapolated to a complete basis.", "shared_terms": "Every method's value includes the same spin–orbit shift, from two-component X2C with Boettger's screening, in a split-valence basis, with 30% exact and 70% non-collinear Slater exchange, whose spin part is scaled where a transition metal's spin would otherwise change. In tests that scaling itself lowered a state by up to 0.14 eV (2% of an ionisation energy), and which states had it isn't recorded. The shift can also miss much of a degenerate level's lowering, which matters most in small radicals of heavy metals. Adiabatic values and thresholds are for 0 K, with the same unscaled zero-point energies. Vertical ones have none. An affinity is positive where the anion lies below the neutral.", "neutrals_whose_search_was_refined_in_PBE0-D3(BJ)_in_dft": ["BH3", "BH2"]}, "checks_against_measurements": ["On 58 measured vertical ionisation energies of main-group molecules (all closed-shell, and mostly halides, hydrides and organics), ωB97M-V is off by a mean of 0.14 eV (1.3%), which passes the limit of 3% that was set beforehand, as do its trends. Its mean signed error is -0.7%, and its largest is 0.64 eV. Its differences between related molecules are 8% off, and 123 of the 123 that are clearly not zero have the right sign. The other methods' mean errors are PBE0-D3(BJ) 2.6% on 58, r²SCAN-D4 3.9% on 58, B2GP-PLYP-D3(BJ) 1.5% on 58, CCSD(T) 0.8% on 57.", "On 34 measured adiabatic ionisation energies of main-group molecules (mostly small hydrides, halides and alkyls, and none of Ga, In, Sn or Zn), ωB97M-V is off by a mean of 0.16 eV (1.6%), which passes the limit of 3% that was set beforehand, as do its trends. Its mean signed error is -1.5%, and its largest is 0.49 eV. Its differences between related molecules are 6% off, and 62 of the 63 that are clearly not zero have the right sign. The other methods' mean errors are PBE0-D3(BJ) 2.0% on 52, r²SCAN-D4 2.6% on 52, B2GP-PLYP-D3(BJ) 1.4% on 52, CCSD(T) 0.7% on 52. Cases that ωB97M-V was probably fitted to don't count for it.", "On 16 measured thresholds of dissociative ionisation (of halomethanes, three hydrides and three carbonyls), ωB97M-V is off by a mean of 0.25 eV (2.1%), which passes the limit of 3% that was set beforehand, as do its trends. It had no case like this one, so this counts as unchecked.", "Vertical affinities and the other thresholds have no check of their own."], "check_of_the_search": "120 of these molecules, of up to 25 atoms, were drawn at random and calculated again from other starts, with twice the search. Of 63 main-group ones, 59 kept their ionisation energies and adiabatic affinity within 0.05 eV (about 0.5% of an ionisation energy), and in 1 a value changed by over 0.2 eV or only one search found the ion. Of 57 with a transition metal, 54 kept their ionisation energies and adiabatic affinity within 0.05 eV (about 0.5% of an ionisation energy), and in none a value changed by over 0.2 eV or only one search found the ion.", "check_in_a_second_code": "Psi4 1.11 repeated ωB97M-V's single points for 56 small molecules drawn at random, from its own first guess and with no search for the electronic state. Of 99 adiabatic ionisation energies and affinities, 88 agree within 0.02 eV (about 0.2% of an ionisation energy, or 1% of an affinity), and 9 differ by over 0.1 eV. In 8 of those Psi4's total energies are the higher, as they would be if it stopped in a higher state. The median difference is 0.3 meV. ", "doubts": ["Some of these results are doubtful; see the notes after them."], "ionisation": {"vertical_ionisation_energy": {"eV": {"ωB97M-V": 13.18, "PBE0-D3(BJ)": 13.02, "r²SCAN-D4": 12.94, "B2GP-PLYP-D3(BJ)": 13.15, "CCSD(T)": 13.29}, "agreement": "They agree on its sign, and span 0.35 eV (3% of ωB97M-V's).", "of_which_eV": {"spin–orbit": 0.0}}, "adiabatic_ionisation_energy": {"eV": {"ωB97M-V": 11.87, "PBE0-D3(BJ)": 11.75, "r²SCAN-D4": 11.71, "B2GP-PLYP-D3(BJ)": 11.86, "CCSD(T)": 11.98}, "agreement": "They agree on its sign, and span 0.27 eV (2% of ωB97M-V's).", "of_which_eV": {"zero-point": -0.13, "spin–orbit": 0.0}}, "the_ion's_relaxation_from_the_neutral's_structure_in_ωB97M-V_eV": -1.19, "the_orbital_that_is_emptied_in_ωB97M-V": {"percent_on": {"H 1s": 54, "B 2p": 38, "beyond the free atoms' filled and partly filled shells": 8}, "rms_radius_Å": 1.3, "without_that_electron_it_is_a": "doublet"}}, "attachment": {"notes": ["At the neutral's structure, BH3⁻ isn't bound in these calculations, so no vertical affinity is given.", "No form of BH3⁻ was found that holds its electron and lies less than 1 eV above BH3, in ωB97X-D3(BJ) and without zero-point energy."]}, "breaking": {"a_threshold_is": "The least energy that an electron has to bring, for two parts at rest in their lowest forms. An ion can appear later than that, since no barrier or rate of breaking is calculated, and attachment happens only at the molecule's resonances, which aren't calculated either. A negative threshold means that the step gives out energy. To break a bond into neutrals or an ion pair, an electron usually has to excite the molecule first, which can take several eV more than the energy given. Only the breaks that are listed were calculated, and another, such as one within a ligand or the loss of H2 or HX, may need less.", "breaks": [{"parts": [{"species": "BH2", "name": "boron dihydride", "spins": {"BH2": "doublet", "BH2⁺": "singlet", "BH2⁻": "triplet"}, "in_ωB97M-V_eV": {"adiabatic ionisation energy": 8.16, "adiabatic electron affinity": 0.27}}, {"species": "H", "name": "hydrogen atom", "spins": {"H": "doublet", "H⁺": "singlet", "H⁻": "singlet"}, "in_ωB97M-V_eV": {"adiabatic ionisation energy": 13.45, "adiabatic electron affinity": 0.76}}], "thresholds": [{"bond dissociation energy at 0 K": "BH3 → BH2 + H", "eV": {"ωB97M-V": 4.52, "PBE0-D3(BJ)": 4.31, "r²SCAN-D4": 4.28, "B2GP-PLYP-D3(BJ)": 4.41, "CCSD(T)": 4.48}, "agreement": "They agree on its sign, and span 0.24 eV (5% of ωB97M-V's).", "of_which_eV": {"zero-point": -0.32, "spin–orbit": 0.0}}, {"dissociative ionisation": "e⁻ + BH3 → BH2⁺ + H + 2 e⁻", "eV": {"ωB97M-V": 12.68, "PBE0-D3(BJ)": 12.74, "r²SCAN-D4": 12.83, "B2GP-PLYP-D3(BJ)": 12.61, "CCSD(T)": 12.69}, "agreement": "They agree on its sign, and span 0.22 eV (2% of ωB97M-V's).", "of_which_eV": {"zero-point": -0.24, "spin–orbit": 0.0}, "dissociation_energy_of_BH3⁺_into_these_in_ωB97M-V_eV": 0.81}, {"dissociative ionisation": "e⁻ + BH3 → BH2 + H⁺ + 2 e⁻", "eV": {"ωB97M-V": 17.98, "PBE0-D3(BJ)": 17.95, "r²SCAN-D4": 17.89, "B2GP-PLYP-D3(BJ)": 17.98, "CCSD(T)": 18.08}, "agreement": "They agree on its sign, and span 0.19 eV (1% of ωB97M-V's).", "of_which_eV": {"zero-point": -0.32, "spin–orbit": 0.0}, "dissociation_energy_of_BH3⁺_into_these_in_ωB97M-V_eV": 6.11}, {"dissociative attachment": "e⁻ + BH3 → BH2⁻ + H", "eV": {"ωB97M-V": 4.25, "PBE0-D3(BJ)": 3.91, "r²SCAN-D4": 3.8, "B2GP-PLYP-D3(BJ)": 4.26, "CCSD(T)": 4.22}, "agreement": "They agree on its sign, and span 0.46 eV (11% of ωB97M-V's).", "of_which_eV": {"zero-point": -0.34, "spin–orbit": 0.0}}, {"dissociative attachment": "e⁻ + BH3 → BH2 + H⁻", "eV": {"ωB97M-V": 3.76, "PBE0-D3(BJ)": 3.73, "r²SCAN-D4": 3.6, "B2GP-PLYP-D3(BJ)": 3.9, "CCSD(T)": 3.75}, "agreement": "They agree on its sign, and span 0.30 eV (8% of ωB97M-V's).", "of_which_eV": {"zero-point": -0.32, "spin–orbit": 0.0}}, {"ion pair": "e⁻ + BH3 → BH2⁺ + H⁻ + e⁻", "eV": {"ωB97M-V": 11.92, "PBE0-D3(BJ)": 12.16, "r²SCAN-D4": 12.15, "B2GP-PLYP-D3(BJ)": 12.11, "CCSD(T)": 11.97}, "agreement": "They agree on its sign, and span 0.24 eV (2% of ωB97M-V's).", "of_which_eV": {"zero-point": -0.24, "spin–orbit": 0.0}}]}], "notes": ["In ωB97M-V the lowest dissociative ionisation here is e⁻ + BH3 → BH2⁺ + H + 2 e⁻, at 12.68 eV. It's the lowest in the other methods too.", "In ωB97M-V the lowest dissociative attachment here is e⁻ + BH3 → BH2 + H⁻, at 3.76 eV. It's the lowest in the other methods too."]}, "structures": [{"species": "BH3", "spin": "singlet", "in_ωB97X-D3(BJ)": {"parts": [{"part": "B", "count": 1, "Hirshfeld_charge_e": 0.18}, {"part": "H", "count": 3, "distances_Å": {"B–H": 1.194}, "Hirshfeld_charge_e": -0.06}], "angles_degrees": {"H–B–H": [120]}, "zero_point_energy_eV": 0.716, "harmonic_wavenumbers_cm⁻¹": "1157 1207 1207 2568 2703 2703", "atoms_Å": "B 0.000 0.000 0.000; H 0.317 -0.721 -0.898; H -0.011 1.183 -0.160; H -0.305 -0.463 1.058"}}, {"species": "BH3⁺", "spin": "doublet", "⟨S²⟩_in_ωB97M-V": 0.75, "starts_relaxed": {"by the learned potential": 18, "by DFT": 7}, "in_ωB97X-D3(BJ)": {"parts": [{"part": "B", "count": 1, "Hirshfeld_charge_e": 0.57, "Hirshfeld_spin": 0.47}, {"part": "H", "count": 2, "distances_Å": {"B–H": 1.278}, "Hirshfeld_charge_e": 0.18, "Hirshfeld_spin": 0.26}, {"part": "H", "count": 1, "distances_Å": {"B–H": 1.174}, "Hirshfeld_charge_e": 0.07, "Hirshfeld_spin": 0.01}], "angles_degrees": {"H–B–H": [70, 145]}, "zero_point_energy_eV": 0.586, "harmonic_wavenumbers_cm⁻¹": "580 866 1047 1860 2230 2877", "atoms_Å": "B 0.000 0.000 0.000; H 0.419 -1.123 -0.443; H -0.017 1.159 -0.184; H -0.382 -0.949 0.764"}}], "notes_on_the_results": {"doubts": ["The singlet of BH2⁻ lies too close to its triplet to be sure of its spin."]}, "run_times": ["ωB97X-D3(BJ) relaxations of a neutral species, with its vibrations, and its single points in four functionals and with spin–orbit coupling, and its ions at that structure, its Hartree–Fock orbitals and its dipole in small fields, in PySCF, 3 runs (1 to 4 atoms): 6 to 33 s each on 4 vCPUs (AMD EPYC).", "CCSD(T) in a quadruple-zeta basis, in PySCF, 8 runs (1 to 4 atoms): 4 to 11 s each on 4 vCPUs (AMD EPYC).", "search over the ions' shapes, conformers and spins, with the learned potential OrbMol-v2, 2 runs (3 to 4 atoms): 17 to 21 s each on 4 vCPUs (AMD EPYC, Intel Xeon).", "ωB97X-D3(BJ) relaxations of a cation, with its vibrations, and its single points in four functionals and with spin–orbit coupling, in PySCF, 3 runs (1 to 4 atoms): 4 to 36 s each on 4 vCPUs (AMD EPYC, Intel Xeon).", "ωB97X-D3(BJ) relaxations of an anion, in PySCF (4 atoms): 20 s on 4 vCPUs (AMD EPYC).", "ωB97X-D3(BJ) relaxations of an anion, with its vibrations, and its single points in four functionals and with spin–orbit coupling, in PySCF, 2 runs (1 to 3 atoms): 4 to 53 s each on 4 vCPUs (AMD EPYC)."]}